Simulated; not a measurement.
{"formula": "ZrPd4Sb", "space_group": "Cmmm", "property": "orbital make-up of the electronic states", "method": {"name": "r²SCAN, with Löwdin's projections of the states", "program": "our DFT code", "known_error": "In our tests on 61 crystals, our DFT code and VASP agreed within 0.05 eV on a centre and 1 point on a share nine times in ten, but another choice of orbitals often changes a share by 10 to 60% of itself, and typically moves a centre by 0.1 eV, or by 0.3 for an early metal's d and 0.7 for a metal's p."}, "notes": ["Our DFT code projects the states on free atoms' orbitals, made orthogonal by Löwdin's method, and our own script averages over energy, so counts and shares are approximate.", "A shell's centre is the mean energy of the middle 80% of its filled states, over all its element's atoms, and its marks are the means around their 10% and 90% points. Its count includes its share of the bonds, so a formally empty shell has one too.", "Energies are from the Fermi level, and states are counted down to −12 eV, or −17 for Zr 4d, Sb 5s and Sb 5p. A shell may have gaps between its marks, so its centre is a mean and needn't be a level. Weight in a distant band can pull a mark far out, and the centre too.", "Densities of states are of both spins, and are converged to about 5%, except beside narrow peaks and in dips. Those at the Fermi level are averaged over about 0.1 eV, so beside a steep edge they take in its tail.", "The rest of the states lies in shells that aren't named, such as most elements' outer s, or in no orbital, as between the atoms. Most metals' empty p shells aren't projected on, so their neighbours' counts and shares take in part of that weight.", "These states are calculated without spin–orbit coupling, which would split Sb 5p."], "values": {"filled_shells": {"Zr 4d": {"electrons_per_atom": 2.9, "centre_eV": -2.84, "lower_mark_eV": -5.4, "upper_mark_eV": -0.4}, "Pd 4d": {"electrons_per_atom": 9.3, "centre_eV": -3.15, "lower_mark_eV": -4.9, "upper_mark_eV": -1.5}, "Sb 5s": {"electrons_per_atom": 1.5, "centre_eV": -10.41, "lower_mark_eV": -11.2, "upper_mark_eV": -3.7}, "Sb 5p": {"electrons_per_atom": 3.4, "centre_eV": -4.38, "lower_mark_eV": -6.2, "upper_mark_eV": -0.9}}, "states_at_the_fermi_level_per_eV_per_atom": 0.37, "mean_states_per_eV_per_atom_in_ranges_from_the_fermi_level": {"−1.5 to 0 eV": 0.61, "−0.3 to 0 eV": 0.41, "0 to 0.3 eV": 0.33, "0 to 1.5 eV": 0.31}, "shares_at_the_fermi_level_percent": {"Zr 4d": 34, "Pd 4d": 28, "Sb 5p": 13, "Sb 5s": 2, "the rest": 23}, "states_at_the_fermi_level_per_eV_per_atom_of_its_element": {"Zr 4d": 0.76, "Pd 4d": 0.16, "Sb 5s": 0.054, "Sb 5p": 0.29}}, "structure": {"cell": {"a": 4.823, "b": 8.677, "c": 4.815}, "sites": [["Zr", "2a", 0, 0, 0], ["Pd", "4i", 0, 0.3364, 0], ["Pd", "4j", 0, 0.1642, 0.5], ["Sb", "2c", 0.5, 0, 0.5]], "relaxed_in": "r²SCAN", "starting_structure": "a calculated one from the Alexandria database"}, "ground_state": {"method": "r²SCAN", "program": "our DFT code", "energy_above_hull_meV_per_atom": 56, "magnetic_order": "none"}, "notes_on_the_results": {"notes": ["Within 1.5 eV of the Fermi level the density of states, per eV and atom and averaged over about 0.1 eV, is highest (1.66) at the lower end of that range. Within 1.5 eV of the Fermi level it is lowest (0.22) at +0.95 eV."]}, "run_times": {"this_property": ["Our DFT code, r²SCAN single point with density of states (6 atoms, 648 k-points, 3,584-point k-mesh for the density of states): 35 s on 16 vCPUs (Intel Xeon)."]}}